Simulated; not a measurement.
{"formula": "CdGaSbSe", "space_group": "R3m", "property": "point defect", "of": {"defect": "N on Se's site"}, "method": {"name": "HSE06 supercell at one k-point, with the atoms held where r²SCAN+rVV10 left them after a search in PBEsol, and corrected for its size", "program": "VASP 6.6.1, with our DFT code for the band gap and the permittivities, and pydefect 0.10.1 for the correction"}, "notes": ["Charges from +1 to −1 were calculated, in a supercell of 48 atoms whose images lie 11.4 Å apart. There, at one mean-value k-point, away from Γ, VASP relaxed ten defect structures with PBEsol, and then, with r²SCAN+rVV10, the best at each charge that the defect held. A relaxation stops, often at its first step in the second functional, once it is predicted to gain under 4 meV more in the first or 8 meV in the second, and that gain is counted. One that runs out of steps may have up to 50 meV left. The size correction (after Kumagai and Oba) uses a static permittivity of 12.5 to 12.9 by axis.", "Only the nearest neighbours are listed, so longer bonds may be left out.", "A shallow level's depth isn't the hybrid's own, since the model takes its mass and permittivity from the study in r²SCAN.", "The remaining notes are on the crystal's structure and ground state.", "Without spin–orbit coupling, a narrow gap in r²SCAN+rVV10 of a compound of Sb, Te, Hg or Tl can be too wide as well as too narrow.", "With spin–orbit coupling a gap in r²SCAN+rVV10 is usually too narrow, so it needn't be nearer the real one than the gap without."], "caution": "Some of these results are doubtful; see the notes after them.", "values": {"host_band_gap_eV": 0.97, "stable_charges": [0, -1], "transition_levels": [{"charges": "0/-1", "above_valence_band_eV": 0.03, "below_conduction_band_eV": 0.94, "kind": "shallow acceptor"}]}, "structure": {"cell": {"a": 4.305, "c": 21.238}, "sites": [["Cd", "3a", 0, 0, 0], ["Ga", "3a", 0, 0, 0.4956], ["Sb", "3a", 0, 0, 0.8692], ["Se", "3a", 0, 0, 0.3799]], "relaxed_in": "r²SCAN+rVV10", "starting_structure": "a guess, made by putting other elements into a structure that a learned potential had relaxed, and scaling its cell"}, "ground_state": {"method": "r²SCAN+rVV10", "program": "our DFT code", "energy_above_hull_meV_per_atom": 13, "magnetic_order": "none"}, "notes_on_the_results": {"notes": ["VASP then ran HSE06 on two of the defect's structures and on the perfect cell, with the atoms held. Those are the states that were stable in r²SCAN or might become so, and the hybrid hasn't tested any other charge. The valence-band top is the perfect cell's highest level, moved by r²SCAN's step from its k-point to the true top, and the gap of 1.0 eV is HSE06's by our DFT code. These values leave out spin–orbit coupling, which narrows the ground state's gap by 0.20 eV.", "As the Fermi level rises through the gap, the defect's charge goes from 0 to −1. (0/−1) is shallow: no deeper state of its hole was found, and a hydrogen-like model with a calculated band mass of 0.31 free-electron masses binds it by roughly 0.026 eV. No positive state was found to be stable in the gap.", "Counting from the valence-band top, the study from r²SCAN+rVV10's energies, in the same gap, has (0/−1) shallow, about 0.026 eV from the valence-band top by a hydrogen-like model.", "At a charge of −1, it has 1 Ga at 1.92 Å and 3 Cd at 2.22 Å, where Se had 1 Ga at 2.46 Å and 3 Cd at 2.68 Å.", "In HSE06 some of the charge is in a band at a charge of 0, so that state is left out.", "These further numbers aren't settled. A state at a charge of 0 isn't counted, since some of the charge is in a band. If it is counted, then by HSE06's own states, at 0 and −1, (0/−1) lies 0.02 eV inside the valence band. The energy of so spread a hole depends on the cell. At its one k-point, the perfect crystal's highest filled level lies 0.35 eV below the valence-band top, and the hole gains up to 0.10 eV by exchange with itself."], "on_the_method": {"known_error": "Only two deep acceptors' levels were checked, which were 0.06 and 0.13 eV deeper than measured."}}, "run_times": {"this_property": ["Our DFT code, r²SCAN single point, 2 runs (4 atoms): 6 s (108 k-points) and 8 s (392 k-points) on 4 vCPUs (AMD EPYC).", "Our DFT code, r²SCAN single point with band energies, 4 runs (4 atoms, 196 k-points): from 7 s (bands at 21 k-points) to 24 s (bands at 150 k-points) on 4 vCPUs (AMD EPYC), summing to 47 s.", "Our DFT code, HSE06 single point with band energies (4 atoms, 196 k-points, bands at 3 k-points): 65 s on 16 vCPUs (AMD EPYC).", "Our DFT code, r²SCAN single point with band energies (4 atoms, 196 k-points, bands at 4 k-points): 8 s on 4 vCPUs (AMD EPYC).", "Our DFT code, r²SCAN DFPT Γ-point phonons, permittivity and Born charges with their ground state (4 atoms, 392 k-points, further k-points of its own for the field's response): 49 s on 16 vCPUs (AMD EPYC).", "pydefect, finite-size charge corrections, 10 runs: 2 to 3 s each on 4 vCPUs, summing to 21 s.", "Its runs, timed or not, include those on the perfect crystal, and the semilocal search for the defect's structures."]}}